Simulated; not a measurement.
{"formula": "Zn2Te3O8", "space_group": "C2/c", "property": "point defect", "of": {"defect": "Al on Zn's site"}, "method": {"name": "HSE06 supercell at one k-point, with the atoms held where r²SCAN left them after a search in PBEsol, and corrected for its size", "program": "VASP 6.6.1, with our DFT code for the band gap and the permittivities, and pydefect 0.10.1 for the correction", "known_error": "Twenty donors' levels were 0.13 eV from measured ones on average, but the eight deeper than 0.1 eV were 0.3 off and the worst 1.2."}, "notes": ["Charges from +1 to −1 were calculated, in a supercell of 78 atoms whose images lie 10.0 Å apart. There, at one mean-value k-point, away from Γ, VASP relaxed eleven defect structures with PBEsol, and then, with r²SCAN, the best at each charge that the defect held. A relaxation stops, often at its first step in the second functional, once it is predicted to gain under 4 meV more in the first or 8 meV in the second, and that gain is counted. One that runs out of steps may have up to 50 meV left. The size correction (after Kumagai and Oba) uses a static permittivity of 10 to 29 by axis.", "Only the nearest neighbours are listed, so longer bonds may be left out.", "The remaining notes are on the crystal's structure and ground state.", "The gap in r²SCAN is typically 20 to 30% too narrow, by our tests."], "caution": "Some of these results are doubtful; see the notes after them.", "values": {"host_band_gap_eV": 4.75, "stable_charges": null, "transition_levels": [{"charges": "+1/-1", "above_valence_band_eV": null, "below_conduction_band_eV": null}]}, "structure": {"cell": {"a": 12.696, "b": 5.192, "c": 11.833, "beta": 99.71}, "sites": [["Zn", "8f", 0.2275, 0.2197, 0.3427], ["Te", "4e", 0, 0.8664, 0.25], ["Te", "8f", 0.1368, 0.2035, 0.0534], ["O", "8f", 0.0815, 0.0908, 0.3545], ["O", "8f", 0.1133, 0.1037, 0.6411], ["O", "8f", 0.1971, 0.388, 0.1863], ["O", "8f", 0.2355, 0.5179, 0.4624]], "relaxed_in": "r²SCAN", "starting_structure": "a measured one from the Crystallography Open Database"}, "ground_state": {"method": "r²SCAN", "program": "our DFT code", "energy_above_hull_meV_per_atom": 0, "magnetic_order": "none"}, "notes_on_the_results": {"notes": ["VASP then ran HSE06 on three of the defect's structures and on the perfect cell, with the atoms held. Those are the states that were stable in r²SCAN or might become so, and the hybrid hasn't tested any other charge. The valence-band top is the perfect cell's highest level, moved by r²SCAN's step from its k-point to the true top, and the gap of 4.8 eV is HSE06's by our DFT code. These values leave out spin–orbit coupling, which narrows the ground state's gap by 0.03 eV.", "The study in r²SCAN has these doubts. At a charge of −1, but for the move of the conduction-band bottom to HSE06's, electrons are bound hardly more deeply than in the perfect crystal, if at all, and may lie on the host. So that charge isn't counted. Whether a charge more negative than +1 is stable isn't known, since that turns on an energy that this method can't give. The hybrid ran only on its structures, so a level beside a charge of −1 isn't settled here either.", "As the Fermi level rises through the gap, the defect's charge seems to go from +1 to −1. (+1/−1) isn't settled, and came out 3.53 eV above the valence-band top and 1.22 eV below the conduction-band bottom. It takes more than one electron at once (negative U), and there the charge 0 lies 0.38 eV higher.", "Counting from the valence-band top, the study from r²SCAN's energies, in the same gap, has (+1/−1) at 3.38 eV. Not all of that study's levels are settled.", "At a charge of +1, it has 5 O at 1.86 to 1.98 Å, where Zn had 5 O at 2.00 to 2.20 Å. At a charge of −1, it has 6 O at 1.86 to 2.03 Å, where Zn had 5 O at 2.00 to 2.20 Å, and one Te atom has moved 0.9 Å away from the defect's site.", "HSE06 often makes so wide a gap too narrow, by a few tenths of an eV or, in the widest, by over 2 eV, so levels may lie further from one edge or both than is given, and one just inside the true gap may be missed."]}, "run_times": {"this_property": ["Our DFT code, r²SCAN single point (26 atoms, 24 k-points): 10 s on 4 vCPUs (AMD EPYC 9R45).", "Our DFT code, HSE06 single point with band energies (26 atoms, 16 k-points, bands at 4 k-points): 2.2 min on 16 vCPUs (AMD EPYC).", "Our DFT code, r²SCAN single point with band energies (26 atoms, 60 k-points, bands at 4 k-points): 21 s on 4 vCPUs (Intel Xeon 6975P-C).", "Our DFT code, r²SCAN DFPT Γ-point phonons, permittivity and Born charges with their ground state (26 atoms, 24 k-points, further k-points of its own for the field's response): 78 s on 16 vCPUs (Intel Xeon).", "pydefect, finite-size charge corrections, 12 runs: 2 to 4 s each on 4 vCPUs (AMD EPYC), summing to 33 s.", "Its runs, timed or not, include those on the perfect crystal, and the semilocal search for the defect's structures."]}}